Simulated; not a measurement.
{"formula": "Nb2RuB2", "space_group": "P4/mnc", "property": "surface energy and work function", "of": {"face": "(0 0 1)", "terminations": ["4 Nb, with Ru at 1.50 Å beneath it as cut", "Ru, with 4 B at 0.20 Å beneath it as cut"]}, "method": {"name": "r²SCAN on a slab", "program": "dft", "known_error": "In our r²SCAN tests, work functions were 0.2 eV too low on average and up to 0.7 (37 faces of 16 crystals), and five elements' mean surface energies within 21% of measurement; compounds' are untested."}, "notes": ["The surface stress is rough: in our test on one face of a metal, it went from 0.8 to 1.9 N/m with the mesh and the thickness.", "The cut breaks 34.5 Nb–B (2.41 to 2.47 Å), 23.0 Nb–Ru (2.71 to 2.83 Å), 11.5 Nb–Nb (3.41 Å) and 2.9 Ru–Ru (3.01 Å) bonds per nm², for the two new faces together.", "The slab's two sides differ, so its energy and stress are their means, and any pair of numbers is in the order of the terminations.", "The slab is bare and stoichiometric. A learned potential (PET-OMat) chose its cut and starting positions, from which r²SCAN relaxed it, with its middle held. A reconstruction may have been missed, and no other thickness was tried."], "structure": {"cell": {"a": 5.899, "c": 6.811}, "sites": [["Nb", "8h", 0.1667, 0.313, 0], ["Ru", "4e", 0, 0, 0.2792], ["B", "8g", 0.1122, 0.6122, 0.25]], "relaxed_in": "r²SCAN", "starting_structure": "a calculated one from the Open Quantum Materials Database", "slab": {"atoms": 40, "thickness_A": 13.6, "surface_cell": {"a": 5.9, "b": 5.9, "gamma": 90.0}}}, "values": {"mean_surface_energy_J_per_m2": 3.61, "work_function_eV": [4.49, 4.93], "mean_tensile_surface_stress_averaged_over_directions_N_per_m": 2.1, "outer_atoms_move_out_from_slab_middle_A": [{"Nb": -0.09}, {"Ru": -0.21}]}, "ground_state": {"method": "r²SCAN", "program": "dft", "energy_above_hull_meV_per_atom": 33, "magnetic_order": "none"}, "notes_on_the_results": {"notes": ["Another cut of this face gives 3.68 J/m²."]}, "run_times": {"this_property": ["The learned potential PET-OMat, first guess at the structure, which DFT may not use (20 atoms): 14 s on 4 vCPUs (AMD EPYC).", "The learned potential PET-OMat, screening and relaxations of candidate slabs, 4 runs: from 48 s (at most 112 atoms, 1 face) to 3.2 min (at most 112 atoms, 12 faces) on 16 vCPUs (AMD EPYC), summing to 6.0 min.", "r²SCAN relaxation in a fixed cell, 5 runs (cell with vacuum): from 40 s (40 atoms, 49 k-points, 7 steps) to 58 s (60 atoms, 28 k-points, 7 steps) on 16 vCPUs (AMD EPYC), summing to 4.1 min.", "r²SCAN single point, 8 runs: from 15 s (20 atoms, 10×10×10 k-mesh) to 73 s (60 atoms, 60 k-points, cell with vacuum) on 16 vCPUs (AMD EPYC), summing to 5.0 min.", "Together these used 4.0 vCPU-hours.", "These runs were for 5 cuts of its faces together."]}}